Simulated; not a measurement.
{"formula": "SrInAlS4", "space_group": "Cmcm", "property": "spin–orbit splittings at the band edges", "method": {"name": "r²SCAN with spin–orbit coupling", "program": "dft", "known_error": "In our tests on 11 semiconductors with no atom heavier than tellurium, r²SCAN's split-off energies were typically 5% under the measured ones (in Carrier and Wei, arXiv:cond-mat/0403409), while its gaps are usually too narrow, and its spin splittings have had only one test against measurement (Sakano et al., arXiv:1205.3005)."}, "notes": ["The bands, and so the gap, were made self-consistent with spin–orbit coupling, with no atom moved.", "The crystal has an inversion, which with time reversal keeps every level twofold, so no band's spins are split.", "The remaining notes are on the crystal's structure and ground state.", "The gap in r²SCAN+rVV10 is typically 20 to 30% too narrow, by our tests."], "values": {"r²SCAN_gap_without_the_coupling_eV": 1.97, "r²SCAN_gap_with_the_coupling_eV": 1.97, "valence_top_at": "Γ", "conduction_bottom_at": "Γ", "valence_spin_splitting_meV": 0, "valence_spin_splitting_coefficient_α_eV_Å": 0, "conduction_spin_splitting_meV": 0, "conduction_spin_splitting_coefficient_α_eV_Å": 0}, "structure": {"cell": {"a": 7.829, "b": 11.825, "c": 7.798}, "sites": [["Sr", "4a", 0, 0, 0], ["In", "4c", 0, 0.3578, 0.25], ["Al", "4c", 0, 0.6383, 0.25], ["S", "8f", 0, 0.2486, 0.518], ["S", "8g", 0.2196, 0.5122, 0.25]], "relaxed_in": "r²SCAN+rVV10", "starting_structure": "a calculated one from the Alexandria database"}, "ground_state": {"method": "r²SCAN+rVV10", "program": "dft", "energy_above_hull_meV_per_atom": 97, "magnetic_order": "none"}, "notes_on_the_results": {"notes": ["Without the coupling, neither edge is a threefold level that lies clear of the other bands, so no split-off energy is given."]}, "run_times": {"this_property": ["r²SCAN single point, 2 runs (14 atoms): 10 s (36 k-points) and 19 s (128 k-points) on 4 vCPUs (AMD EPYC).", "r²SCAN single point with band energies (14 atoms, 36 k-points, bands at 51 k-points): 9 s on 16 vCPUs (AMD EPYC).", "r²SCAN single point with band energies (14 atoms, 36 k-points, bands at 4 k-points): 9 s on 4 vCPUs (AMD EPYC).", "r²SCAN+SOC single point with band energies (14 atoms, 36 k-points, with a search for the band edges over many further k-points): 16 s on 16 vCPUs (AMD EPYC).", "Together these used 9.2 vCPU-minutes."]}}